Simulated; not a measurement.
{"formula": "Y8PtP3Se4", "space_group": "R-3m", "property": "optical response and colour of a metal", "method": {"name": "r²SCAN", "program": "dft", "known_error": "In our tests on 21 metals, its reflectance near 633 nm missed the measured one by 4 percentage points in the median, but by 19 to 28 in copper, TiN and AuAl₂, and in an earlier test by 38 in VN."}, "notes": ["The spectrum is that of independent particles, without local fields or spin–orbit coupling. The free electrons' damping isn't calculated, but taken as 0.1 eV. The transitions between bands are smeared by 0.1 eV, and their lifetimes, which would smooth peaks and dips, are left out.", "A reflectance is a flat surface's at normal incidence, and the colour is that of its mirror reflection in daylight. They and ε are means over polarisations. The film is free-standing and has that mean ε, and the sunlight is AM1.5G. The sphere is far smaller than the wavelength, and a value for a range is a mean over photon energy. The dip is the lowest clear local minimum from 390 to 750 nm, and its place is only rough.", "The lowest plasmon is taken as the first energy at which ε₁ rises through zero with an ε₂ under 2, or under 5 if that zero is sharp. The strongest peak of energy loss can lie far higher. Over 8 eV ε₁ often grazes zero, so the plasmon can be many eV wide, and another zero could have counted. Its energy hasn't been tested against measurement."], "values": {"unscreened_plasma_energy_of_free_electrons_eV": 1.99, "polarisation_of_plasmon_and_onset": "none, as they are those of the mean ε", "lowest_plasmon_eV": 16.23, "interband_onset_eV": null, "reflectance_percent": {"450 nm": 29, "550 nm": 23, "633 nm": 18, "650 nm": 18}, "permittivity_at_633_nm": {"ε1": 3.9, "ε2": 3.3}, "dip_in_reflectance": {"wavelength_nm": 690, "reflectance_percent": 17}, "interband_ε2": {"0.5 eV": 39, "0.75 eV": 29, "1 eV": 19, "1.25 eV": 7.2, "1.5 eV": 4.0, "2 eV": 3.3, "3 eV": 7.3, "5 eV": 7.6}, "colour_CIELAB": {"L*": 54, "a*": -3, "b*": -11, "C*": 11}, "sunlight_absorbed_by_an_opaque_piece_percent": 61, "daylight_through_a_10_nm_film_percent": 65, "width_of_hyperbolic_range_eV": 0.0, "absorption_of_a_small_sphere_in_water_um2_per_um3": {"400 to 700 nm": 11, "700 to 1350 nm": 17}, "mean_interband_ε2_from_800_to_2500_nm": 18}, "structure": {"cell": {"a": 8.091, "c": 20.094}, "sites": [["Y", "6c", 0, 0, 0.2571], ["Y", "18h", 0.1663, 0.8337, 0.5891], ["Pt", "3a", 0, 0, 0], ["P", "9e", 0.5, 0, 0], ["Se", "3b", 0, 0, 0.5], ["Se", "9d", 0.5, 0, 0.5]], "relaxed_in": "r²SCAN", "starting_structure": "a calculated one from the Alexandria database"}, "ground_state": {"method": "r²SCAN", "program": "dft", "energy_above_hull_meV_per_atom": 40, "magnetic_order": "none"}, "notes_on_the_results": {"notes": ["The free electrons' plasma energy is 1.99 eV (1.9 across c and 2.1 along c). The mean ε₁ first rises through zero at 1.59 eV, but with an ε₂ of 3.7 that is too damped to count as a plasmon. With such a loss a zero counts only if its width is under a fifth of its energy, and this one's width is 0.53 eV. The lowest zero that is sharp, or has little loss, is the plasmon at 16.23 eV.", "Up to 8 eV, the mean ε₂ of the transitions between bands has a local peak of 9.3 at 5.6 eV. It is already over 1 at 0.3 eV, the lowest energy that is looked at, so no onset is given. A clear window, in which it stays under 1 just above the plasmon, is looked for only where the plasmon lies under 5 eV.", "Between 0.5 and 5 eV, a small sphere of it in water absorbs with its most prominent peak at 1.45 eV, where its cross-section for each volume is 33 μm² per μm³ and ε is −2.9 + 4.6i for the polarisation that absorbs most. The sphere's plasmon needs ε₁ near −3.5 and a small ε₂.", "From 6.40 eV to 7.17 eV, ε₁ is negative for one polarisation and positive for another, and that is the widest of several such stretches. But to count as hyperbolic it has to be larger in size than ε₂ in both, and no such range is 0.05 eV wide. Within that stretch it comes nearest at 6.84 eV, where ε is −1.1 + 7.0i across c and 0.56 + 6.7i along c."]}, "run_times": {"this_property": ["r²SCAN single point with independent-particle optics (16 atoms, 196 k-points, 244 bands, k·p interpolation between the k-points): 3.0 min on 4 vCPUs (AMD EPYC)."]}}